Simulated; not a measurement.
{"formula": "Nb2IrTe6", "space_group": "C2/m", "property": "optical response and colour of a metal", "method": {"name": "r²SCAN+rVV10", "program": "dft", "known_error": "In our tests on 21 metals, its reflectance near 633 nm missed the measured one by 4 percentage points in the median, but by 19 to 28 in copper, TiN and AuAl₂, and in an earlier test by 38 in VN."}, "notes": ["The spectrum is that of independent particles, without local fields or spin–orbit coupling. The free electrons' damping isn't calculated, but taken as 0.1 eV. The transitions between bands are smeared by 0.1 eV, and their lifetimes, which would smooth peaks and dips, are left out.", "A reflectance is a flat surface's at normal incidence, and the colour is that of its mirror reflection in daylight. They and ε are means over polarisations. The film is free-standing and has that mean ε, and the sunlight is AM1.5G. The sphere is far smaller than the wavelength, and a value for a range is a mean over photon energy. The dip is the lowest clear local minimum from 390 to 750 nm, and its place is only rough.", "Local fields would change ε most for light polarised perpendicular to its layers.", "The lowest plasmon is taken as the first energy at which ε₁ rises through zero with an ε₂ under 2, or under 5 if that zero is sharp. The strongest peak of energy loss can lie far higher. Over 8 eV ε₁ often grazes zero, so the plasmon can be many eV wide, and another zero could have counted. Its energy hasn't been tested against measurement."], "values": {"unscreened_plasma_energy_of_free_electrons_eV": 2.76, "least_unscreened_plasma_energy_over_polarisations_eV": 1.55, "polarisation_of_plasmon_and_onset": "in the direction in which the crystal conducts best", "lowest_plasmon_eV": 18.59, "interband_onset_eV": null, "reflectance_percent": {"450 nm": 40, "550 nm": 35, "633 nm": 35, "650 nm": 35}, "permittivity_at_633_nm": {"ε1": 5.8, "ε2": 8.0}, "dip_in_reflectance": {"wavelength_nm": 570, "reflectance_percent": 34}, "interband_ε2": {"0.5 eV": 47, "0.75 eV": 30, "1 eV": 21, "1.25 eV": 16, "1.5 eV": 11, "2 eV": 7.9, "3 eV": 13, "5 eV": 9.8}, "colour_CIELAB": {"L*": 66, "a*": 1, "b*": -5, "C*": 5}, "sunlight_absorbed_by_an_opaque_piece_percent": 55, "daylight_through_a_10_nm_film_percent": 42, "width_of_hyperbolic_range_eV": 0.0, "absorption_of_a_small_sphere_in_water_um2_per_um3": {"400 to 700 nm": 12, "700 to 1350 nm": 8.6}, "mean_interband_ε2_from_800_to_2500_nm": 23}, "structure": {"cell": {"a": 15.017, "b": 3.637, "c": 9.049, "beta": 104.22}, "sites": [["Ir", "2a", 0, 0, 0], ["Nb", "4i", 0.3162, 0, 0.6212], ["Te", "4i", 0.128, 0, 0.5708], ["Te", "4i", 0.1795, 0, 0.1305], ["Te", "4i", 0.4947, 0, 0.2085]], "relaxed_in": "r²SCAN+rVV10", "starting_structure": "a calculated one from the Alexandria database"}, "ground_state": {"method": "r²SCAN+rVV10", "program": "dft", "energy_above_hull_meV_per_atom": 88, "magnetic_order": "none"}, "notes_on_the_results": {"notes": ["The free electrons' plasma energy is 2.76 eV (4.0 along b, 2.2 perpendicular to the ab plane and 1.5 along a). The plasmon is given for light polarised in the direction in which the crystal conducts best. That polarisation's ε₁ first rises through zero at 1.96 eV, but with an ε₂ of 9.6 that is too damped to count as a plasmon. The lowest zero that is sharp, or has little loss, is the plasmon at 18.59 eV.", "Up to 8 eV, the mean ε₂ of the transitions between bands has a local peak of 13 at 3.1 eV. For light polarised in the direction in which the crystal conducts best, the ε₂ of the transitions between bands is already over 1 at 0.3 eV, the lowest energy that is looked at, so no onset is given. A clear window, in which it stays under 1 just above the plasmon, is looked for only where the plasmon lies under 5 eV.", "At 633 nm, by axis, ε is −0.05 + 9.6i along b, 7.6 + 7.6i at 29° from c and 9.8 + 6.9i at 43° from a. Depending on the polarisation, the reflectance runs from 29 to 42%, a contrast of 13 points.", "Between 0.5 and 5 eV, a small sphere of it in water absorbs with its most prominent peak at 1.74 eV, where its cross-section for each volume is 12 μm² per μm³ and ε is −2.5 + 11i for the polarisation that absorbs most. By 5 eV that cross-section has risen further, to 54. The sphere's plasmon needs ε₁ near −3.5 and a small ε₂.", "From 0.3 eV, the lowest energy that is looked at, to 1.96 eV, ε₁ is negative for one polarisation and positive for another, and that is the widest of several such stretches. But to count as hyperbolic it has to be larger in size than ε₂ in both, and no such range is 0.05 eV wide. Within that stretch it comes nearest at 1.41 eV, where ε is −7.0 + 17i along b and 3.8 + 8.8i at 36° from a."]}, "run_times": {"this_property": ["r²SCAN+rVV10 single point with independent-particle optics (9 atoms, 288 k-points, 144-point k-mesh for the optics, 152 bands, k·p interpolation between the k-points): 71 s on 16 vCPUs (Intel Xeon)."]}}